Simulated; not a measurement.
{"formula": "Ce2AlGe6", "space_group": "C2/m", "property": "magnetic ground state among collinear orders", "method": {"name": "r²SCAN", "program": "dft", "known_error": "On compounds of Ce, Yb and the actinides in our tests, it told rightly whether a magnet has a net moment or is an antiferromagnet in 29 of 41, and gave moments to 30 of 43 that have no magnetic order."}, "notes": ["The moments are spins alone, and a site's is that within a sphere whose radius is about 0.4 of its atom's shortest bond.", "r²SCAN leaves the 4f electron of trivalent Ce at the Fermi level, which can make an insulator a metal. A partly filled 4f shell has several states in r²SCAN, and a calculation can end in one that is up to 0.1 eV per atom above the lowest.", "r²SCAN can give a metal moments that are too large, or that the real one lacks, and can choose the wrong order.", "The moment on Ce is the spin alone, without the orbital moment, which opposes the spin and is usually larger."], "caution": "Some of these results are doubtful; see the notes after them.", "structure": {"cell": {"a": 8.365, "b": 8.759, "c": 10.72, "beta": 101.49}, "sites": [["Ce", "8j", 0.0858, 0.2483, 0.3362], ["Al", "4i", 0.1993, 0, 0.8029], ["Ge", "4i", 0.0697, 0, 0.1134], ["Ge", "4i", 0.1462, 0, 0.5624], ["Ge", "4i", 0.3622, 0, 0.4192], ["Ge", "4i", 0.4893, 0, 0.114], ["Ge", "8j", 0.22, 0.2874, 0.8861]], "relaxed_in": "r²SCAN", "starting_structure": "a calculated one from the Materials Project"}, "values": {"magnetic_order": "antiferromagnetic", "kind_of_order_is_decided_in_this_method": false, "net_moment_μB_per_formula_unit": 0.0, "site_moments_μB": {"Ce": [0.98, -0.98]}, "list_of_orders": [{"order": "the ground state's order (spins opposed in none of the Ce–Ce pairs at 4.00 Å, all at 4.05 Å, all at 4.35 Å and none at 7.06 Å)", "energy_meV_per_magnetic_atom": -0.3}, {"order": "spins opposed in none of the Ce–Ce pairs at 4.00 Å, none at 4.05 Å, none at 4.35 Å and all at 7.06 Å", "energy_meV_per_magnetic_atom": -0.1}, {"order": "parallel spins", "energy_meV_per_magnetic_atom": 0}, {"order": "spins opposed in all of the Ce–Ce pairs at 4.00 Å, none at 4.05 Å, all at 4.35 Å and none at 7.06 Å", "energy_meV_per_magnetic_atom": 0.2}]}, "ground_state": {"method": "r²SCAN", "program": "dft", "energy_above_hull_meV_per_atom": 0}, "notes_on_the_results": {"notes": ["By their coarse meshes of k-points, the list's energies can be several meV off.", "The magnetic order is undecided, since the lowest states are too close to rank with confidence. One of them has a net moment of 2.1 μB per formula unit, and the values are for another. Spins are parallel out to 4.00 Å, and opposed in all of the Ce–Ce pairs at 4.05 Å and in all at 4.18 Å.", "This is the lowest state found from 18 collinear starts. The list's distances and energies, per Ce, are from rougher runs with fewer k-points, on the structure relaxed from parallel spins. With the full k-points, and relaxed only where that promised a gain, this state lies 0.5 meV per Ce below parallel spins. Relaxing this order promised next to no gain, so its structure is the one to which the parallel start relaxed. The list leaves out further states, from +0.3 up."]}}